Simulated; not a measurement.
{"material": "amorphous Si₈₅Al₁₅ oxynitride with 52% N", "nominal_atomic_percent": {"Al": 5.93, "N": 31.43, "O": 29.01, "Si": 33.63}, "how_its_cells_were_made": "The learned potential PET-MAD-S 1.6 cooled 6 melts of about 101 atoms (starting temperature 3700 to 4400 K) at 82 to 97 K/ps, with its pressure corrected to DFT's, to 45% of their starting temperature, and then to 300 K in a few ps. VASP, in r²SCAN+rVV10 without spin, then relaxed each glass's atoms and volume at 0 K. Springs kept the hot anions from pairing. So fast a quench leaves more disorder than a real glass has, and the composition may really crystallise or unmix.", "cell": "Number 6 of 6. One cell's values scatter about the glass's.", "atoms_in_the_cell": {"Al": 6, "N": 32, "O": 29, "Si": 34}, "structure": {"method": "A learned potential's quench, last relaxed in r²SCAN+rVV10 by our DFT code.", "cubic_cell_side_angstrom": 10.469, "positions_angstrom": {"Al": [[7.97, 5.82, 6.53], [3.65, 4.28, 2.72], [0.01, 0.47, 0.94], [3.94, 7.94, 8.78], [9.31, 8.82, 5.95], [6.15, 5.34, 9.46]], "N": [[2.32, 7.56, 7.88], [2.07, 1.18, 3.82], [0.4, 9.89, 4.98], [9.97, 10.18, 2.61], [1.56, 6.82, 5.21], [5.64, 9.08, 8.71], [6.76, 2.19, 7.99], [8.57, 0.68, 0.78], [2.26, 3.02, 9.08], [5.09, 3.83, 9.65], [2.23, 9.02, 2.82], [7.71, 4.01, 3.83], [9.94, 3.37, 8.47], [0.35, 9.45, 10.41], [8.65, 8.23, 1.07], [8.36, 10.08, 4.7], [8.71, 4.02, 6.45], [5.57, 1.02, 10.45], [0.21, 6.93, 9.65], [9.01, 6.95, 5.5], [4.39, 7.76, 6.27], [4.19, 1.09, 8.21], [3.41, 6.13, 3.19], [5.54, 0.21, 6.03], [7.71, 3.12, 10.06], [6.63, 9.8, 2.08], [3.45, 9.35, 9.92], [10.26, 4.86, 3.9], [2.91, 9.52, 5.69], [4.97, 3.71, 3.91], [7.13, 1.99, 5.12], [9.9, 2.19, 4.51]], "O": [[2.19, 4.07, 3.91], [4.67, 2.96, 6.47], [1.62, 0.52, 8.85], [0.24, 5.74, 7.38], [8.45, 8.38, 9.04], [6.69, 6.38, 0.24], [6.77, 7.23, 2.73], [9.21, 3.16, 1.93], [8.69, 5.69, 1.79], [10.43, 2.11, 0.14], [3.55, 5.16, 5.8], [6.94, 7.37, 7.14], [2.85, 5.54, 9.82], [0.98, 3.72, 6.03], [4.26, 0.45, 2.3], [5.24, 8.89, 4.14], [6.38, 2.06, 2.31], [2.01, 1.44, 6.55], [1.92, 0.56, 1.06], [10.4, 7.58, 3.32], [10.38, 8.42, 7.29], [1.91, 6.96, 1.22], [0.71, 4.55, 0.27], [7.5, 5.04, 8.28], [4.46, 8.07, 1.75], [6.02, 5.36, 6.07], [4.98, 6.37, 8.45], [7.85, 9.81, 7.01], [3.33, 3.67, 1.17]], "Si": [[6.43, 2.88, 3.7], [1.4, 6.02, 0.02], [6.14, 2.46, 9.65], [5.45, 6.68, 6.92], [8.96, 4.5, 2.8], [0.62, 9.03, 3.38], [2.68, 0.26, 2.56], [0.66, 7.2, 8.01], [4.59, 9.34, 5.54], [8.46, 3.06, 5.05], [5.71, 0.72, 1.65], [7.18, 8.77, 8.15], [9.71, 0.49, 4.18], [0.72, 3.44, 4.44], [5.74, 8.47, 2.68], [2.6, 7.89, 6.25], [7.2, 0.31, 5.65], [2.6, 5.66, 4.57], [5.37, 1.64, 7.09], [7.66, 6.87, 1.41], [1.9, 0.37, 5.3], [8.12, 3.42, 8.31], [10.34, 6.51, 4.57], [3.44, 3.98, 10.03], [4.83, 4.22, 5.51], [8.3, 9.78, 1.69], [9.69, 8.25, 10.15], [3.01, 7.53, 2.28], [2.55, 1.58, 8.09], [8.75, 2.32, 0.63], [1.91, 9.99, 10.09], [0.66, 3.28, 9.7], [10.34, 4.22, 7.08], [4.75, 10.37, 9.39]]}}, "density": {"method": "The volume that VASP's r²SCAN+rVV10 gave after the learned potential's quench.", "known_error": "It was 4% from the measured density (root mean square) in 45 oxide glasses and dense films.", "g_per_cm3": 2.94}, "thermal_conductivity": {"method": "Calculated by the harmonic theory of Allen and Feldman, in r²SCAN+rVV10 without spin, by our plane-wave PAW DFT code. That relaxed the cell's atoms again at its volume, to 0.003 eV/Å, and found its force constants by perturbation theory, at 500 eV and Γ. They were interpolated to 4×4×4 wavevectors, with the long-ranged forces of the Born charges. A mode's diffusivity sums its couplings to the others by the heat flux, and we gave that sum's delta function a Gaussian's standard deviation of 1.7 meV, which is four spacings of the lower half of the modes. The modes have Bose–Einstein statistics, and the structure is frozen at every temperature. Anharmonicity, the long free paths of sound waves, any electrons' heat and a film's interfaces are left out.", "known_error": "It usually reads low, and it failed its check on films. For about 55 bulk oxide glasses at room temperature, it gave a median 0.8 of the measured value, and 0.65 to 1.1 for eight in ten. About a quarter of those were measured as diffusivities, which we multiplied by our own heat capacities. For 19 oxide and nitride films the median was 0.8 too, but that range was 0.5 to 1.6, and it predicted the changes between one laboratory's films no better than assuming none. In–Zn and In–Ga–Zn oxides read 0.45 to 0.75, and no oxide of Hf or Zr could be checked. Other temperatures are nearly unchecked, and the cold values can be much lower still, as Si₃N₄'s was at 100 K.", "cautions": ["Some of these results are doubtful; see the notes after them."], "at_300_k_w_per_m_k": 1.35, "along_x_y_and_z_at_300_k_w_per_m_k": [1.48, 1.36, 1.21], "by_temperature_w_per_m_k": {"100 K": 0.514, "150 K": 0.817, "200 K": 1.05, "250 K": 1.22, "300 K": 1.35, "400 K": 1.53, "500 K": 1.63, "600 K": 1.7}, "notes_on_the_results": {"cautions": ["In this cell, halving or doubling the Gaussian changes the value at 100 K by 14%."]}}, "dielectric_response": {"method": "Perturbation theory in r²SCAN+rVV10 by our DFT code, on a shifted 2×2×2 mesh, with the ions' part from the harmonic modes at Γ. One soft mode can dominate that part in a cell.", "known_error": "These weren't themselves checked against measurements. In 356 oxide cells both constants were a median 2% above those of a method in VASP, whose static constant erred by about 25% against measured oxides. That one was 1.6 to 1.8 times too high for five of nine films with much La or Zr, and only 0.4 to 0.6 of the four highest measured constants, those of Nb₂O₅, SrTa₂O₆, LaLuO₃ and a bismuth borate.", "electronic_dielectric_constant": 3.35, "static_dielectric_constant": 7.5, "mean_born_charges_e": {"Al": 2.89, "N": -2.28, "O": -1.95, "Si": 3.3}}, "run_times": ["r²SCAN+rVV10 relaxation, perturbation theory with a field and Allen–Feldman sums in our DFT code (101 atoms): 354 s on 16 vCPUs (AMD EPYC)."]}